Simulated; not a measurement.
{"formula": "BiGaO3", "space_group": "P4mm", "property": "electronic permittivity and Born charges", "method": {"name": "HSE06 perturbation theory, with the ions held, on the structure from r²SCAN", "program": "dft", "known_error": "In our tests of HSE06 on 19 crystals without moments, the electronic permittivity was typically 2% from the measured one, and at worst 35% too low."}, "notes": ["The indices and the reflectance, at normal incidence, hold well below the gap and above the vibrations, and the polarisability is by Clausius and Mossotti's relation. A single permittivity is a mean over directions, and the single index and the reflectance follow from the mean electronic permittivity. The principal indices are listed lowest first, and the birefringence is their spread.", "Tensors have x along a and y in the plane of a and b, and a Born tensor is that of the atom at its site's listed position, with a row for each direction of the field. An element's sites are numbered in the structure's order.", "The values leave out spin–orbit coupling.", "The remaining notes are on the crystal's structure and ground state.", "With spin–orbit coupling a gap in r²SCAN is usually too narrow, so it needn't be nearer the real one than the gap without."], "caution": "Some of these results are doubtful; see the notes after them.", "structure": {"cell": {"a": 3.675, "c": 4.746}, "sites": [["Bi", "1a", 0, 0, 0], ["Ga", "1b", 0.5, 0.5, 0.4394], ["O", "1b", 0.5, 0.5, 0.8218], ["O", "2c", 0.5, 0, 0.2947]], "relaxed_in": "r²SCAN", "starting_structure": "a calculated one from the Open Quantum Materials Database"}, "values": {"electronic_permittivity": 5.06, "refractive_index": 2.25, "principal_refractive_indices": [2.087, 2.326, 2.326], "birefringence": 0.239, "reflectance_below_the_gap": 0.148, "electronic_polarisability_Å3_per_formula_unit": 8.8, "electronic_permittivity_tensor": [[5.41, 0, 0], [0, 5.41, 0], [0, 0, 4.35]], "born_charges_e": [{"site": "Bi", "mean": 4.67, "tensor": [[5.47, 0, 0], [0, 5.47, 0], [0, 0, 3.07]]}, {"site": "Ga", "mean": 3.2, "tensor": [[3.0, 0, 0], [0, 3.0, 0], [0, 0, 3.59]]}, {"site": "O1", "mean": -2.72, "tensor": [[-2.86, 0, 0], [0, -2.86, 0], [0, 0, -2.43]]}, {"site": "O2", "mean": -2.58, "tensor": [[-3.11, 0, 0], [0, -2.5, 0], [0, 0, -2.12]]}]}, "ground_state": {"method": "r²SCAN", "program": "dft", "energy_above_hull_meV_per_atom": 35, "magnetic_order": "none"}, "notes_on_the_results": {"notes": ["The structure's stability wasn't tested in HSE06. In r²SCAN a vibration at Γ is imaginary, at 45i cm⁻¹.", "The remaining notes are on the crystal's structure and ground state.", "Another structure of this formula, a measured one (COD 4002370) in space group Pcca, lies 19 meV per atom below the crystal.", "Without spin–orbit coupling, a wide gap in r²SCAN of an oxide of Bi is typically within about 10% of the measured edge of absorption."]}, "run_times": {"this_property": ["HSE06 single point (5 atoms, 36 k-points): 6 s on 16 vCPUs (AMD EPYC).", "HSE06 DFPT permittivity and Born charges with their ground state (5 atoms, 36 k-points, 144-point k-mesh for the field's response in a reduced basis, 800-point k-mesh for the sum of the electric susceptibility, 48-point k-mesh for the exact exchange in that response): 3.8 min on 16 vCPUs (AMD EPYC).", "Together these used 62 vCPU-minutes."]}}